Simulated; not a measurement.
{"material": "amorphous Ga₅₀Ta₅₀ oxide", "family": "optical oxide films and glasses", "design": {"base": "Ta", "second": "Ga", "second_percent": 50, "third": null, "third_percent": 0, "fourth": null, "fourth_percent": 0}, "nominal_atomic_percent": {"Ga": 16.67, "O": 66.67, "Ta": 16.67}, "method": "One cell of this glass, which learned potentials quenched from the melt and DFT then relaxed. One cell's values scatter about the glass's. Springs kept the hot anions from pairing. So fast a quench leaves more disorder than a real glass has, and the composition may really crystallise or unmix. VASP then calculated the cells in r²SCAN+rVV10 at one k-point, without spin. A cell counts as relaxed if no force is over 0.15 eV/Å. A learned potential proposes how the ions follow a strain or a field, and directions in which it slides are pinned. That can leave one cell's modulus a fifth too high. The moduli are Voigt's averages, an upper bound. Neighbours are counted within 1.32 times the cation's usual distance to its three nearest anions, and their means are over the cations. The mean bond length averages each kind of bond's median. The formation energy is from the elements' crystals and molecules, whose runs had their own cutoff and k-meshes, with no correction. The electrons' responses are plain r²SCAN's. The spectrum is of independent electrons on a finer mesh, with the empty bands raised by HSE06's shift. Tauc's line is fitted where α is 30,000 to 200,000 per cm, and no gap is given where it ends well below the cells' lowest transitions. The index is at 633 nm, from ε∞ in a finite field, with that spectrum's dispersion.", "check_against_measurements": {"summary": "Against measurements on dense films and bulk glasses of oxides and oxynitrides, this method's mean error, and its root-mean-square error in a change, were: density 1% low and 5% (45 cases); Young's modulus 18% low and 21% (29 cases); index 1% high and 3% (34 cases); dielectric constant κ 3% low and 37% (76 cases); Tauc gap 13% low and 23% (31 cases, and 1 with no value). Over amorphous materials of all sorts, they were 1% high and 2% for 50 bond lengths, and 1% high and 13% for 53 coordination numbers. No formation energy or thermal conductivity was compared.", "properties": {"density": {"bar": "met", "least_change_taken_as_resolved": "12%"}, "Young's modulus": {"bar": "missed, with an error in a change of 21% (23% among films), against a bar of 11% and 64% for predicting no change", "least_change_taken_as_resolved": "26%"}, "refractive index": {"bar": "missed, with an error in a change of 4.1% among films, against a bar of 3.5% and 19% for predicting no change", "least_change_taken_as_resolved": "7%"}, "dielectric constant κ": {"bar": "missed, with an error in a change of 37% (45% among films), against a bar of 15% and 90% for predicting no change", "least_change_taken_as_resolved": "57%"}, "Tauc gap": {"bar": "missed, with an error in a change of 23%, against a bar of 9% and 39% for predicting no change", "least_change_taken_as_resolved": "26%"}, "mean bond length": {"bar": "missed, with an error in a change of 2.7% among films, against a bar of 2% and 22% for predicting no change", "least_change_taken_as_resolved": "4%"}, "mean coordination number": {"bar": "missed, with an error in a change of 13% (15% among films), against a bar of 10% and 69% for predicting no change", "least_change_taken_as_resolved": "17%"}}}, "atoms_in_the_cell": {"Ga": 17, "O": 68, "Ta": 17}, "density_g_per_cm3": 6.462, "youngs_modulus_gpa": 98.256, "mean_coordination": 5.0, "mean_bond_length_angstrom": 1.92, "formation_energy_ev_per_atom": -2.567, "static_dielectric_constant": 14.247, "refractive_index": 1.964, "tauc_gap_ev": 4.7, "bulk_modulus_gpa": 79.886, "shear_modulus_gpa": 37.936, "electronic_dielectric_constant": 3.725, "hse06_gap_between_levels_at_gamma_ev": 4.545, "failures": [], "structure_from_the_learned_potential": {"cubic_cell_side_angstrom": 11.18, "positions_angstrom": {"Ga": [[2.194, 5.449, 0.965], [6.324, 8.132, 1.754], [1.046, 3.256, 7.833], [6.459, 3.243, 10.088], [9.38, 7.355, 8.565], [0.383, 4.771, 3.315], [7.384, 7.599, 6.299], [1.472, 1.55, 3.288], [9.175, 10.236, 5.632], [6.642, 5.875, 9.169], [8.17, 5.771, 0.411], [10.099, 1.363, 7.06], [8.531, 9.538, 1.638], [10.027, 1.806, 4.042], [0.056, 9.886, 3.274], [2.898, 9.221, 4.27], [10.322, 7.307, 5.179]], "O": [[7.185, 9.262, 3.005], [3.316, 7.393, 4.783], [8.316, 6.452, 9.728], [5.314, 0.004, 5.976], [7.589, 2.404, 0.152], [7.437, 10.857, 10.13], [6.557, 5.01, 10.87], [11.075, 7.482, 9.207], [4.994, 6.804, 9.204], [7.2, 5.561, 7.364], [5.317, 10.099, 8.959], [0.791, 7.474, 6.07], [7.866, 5.391, 2.207], [7.963, 3.457, 8.938], [7.311, 6.798, 4.663], [0.315, 2.952, 3.85], [1.445, 1.076, 10.063], [2.838, 6.913, 1.87], [3.272, 6.072, 7.304], [2.649, 5.549, 10.411], [9.17, 0.942, 5.402], [10.376, 10.151, 10.042], [7.498, 9.49, 5.603], [9.502, 3.172, 6.751], [0.869, 1.538, 7.022], [1.517, 8.922, 3.201], [3.795, 0.035, 10.649], [8.902, 2.161, 2.699], [4.982, 4.981, 4.253], [4.588, 9.644, 3.737], [1.338, 9.634, 0.021], [3.243, 1.982, 3.255], [7.992, 7.882, 0.927], [5.345, 1.14, 1.191], [11.025, 3.513, 9.161], [9.508, 1.302, 8.821], [1.319, 0.778, 1.626], [6.667, 0.736, 3.635], [2.735, 3.409, 8.668], [1.088, 4.643, 6.653], [9.427, 4.461, 0.019], [6.063, 3.193, 2.494], [10.433, 5.862, 4.162], [3.404, 9.499, 7.027], [9.201, 7.247, 6.67], [0.703, 4.73, 1.559], [0.139, 0.429, 3.95], [2.332, 10.843, 5.133], [2.107, 5.262, 4.159], [10.225, 1.567, 0.137], [6.297, 2.531, 6.927], [7.449, 0.194, 7.631], [5.745, 8.002, 6.974], [5.52, 6.77, 2.603], [5.249, 4.222, 8.926], [5.487, 1.617, 9.533], [1.141, 10.107, 8.091], [3.621, 4.521, 1.995], [7.519, 11.077, 1.257], [3.595, 2.763, 0.12], [2.785, 8.213, 9.205], [10.037, 9.055, 4.479], [10.259, 10.157, 1.689], [8.304, 8.846, 8.462], [9.974, 10.566, 7.218], [7.615, 4.076, 4.98], [5.466, 9.27, 0.581], [3.563, 0.95, 7.894]], "Ta": [[5.735, 10.912, 10.998], [1.082, 8.879, 9.525], [0.277, 0.139, 0.256], [8.851, 10.566, 8.935], [6.828, 5.301, 3.728], [6.174, 10.336, 4.399], [7.312, 1.687, 1.921], [9.553, 2.97, 10.141], [1.965, 6.09, 5.906], [4.532, 8.566, 8.248], [3.662, 5.177, 8.939], [7.749, 3.781, 6.86], [2.252, 11.087, 6.952], [3.217, 1.593, 9.854], [3.785, 6.193, 3.301], [4.296, 2.744, 1.94], [5.785, 0.839, 7.588]]}}, "structure_relaxed_by_dft": {"cubic_cell_side_angstrom": 11.119, "positions_angstrom": {"Ga": [[2.176, 5.403, 0.948], [6.269, 8.072, 1.712], [0.918, 3.326, 7.822], [6.382, 3.237, 10.035], [9.287, 7.318, 8.526], [0.596, 4.546, 3.34], [7.288, 7.439, 6.211], [1.594, 1.298, 3.536], [9.096, 10.214, 5.59], [6.529, 5.846, 9.107], [8.117, 5.779, 0.387], [9.91, 1.367, 7.084], [8.617, 9.368, 1.663], [9.955, 1.808, 4.049], [0.122, 9.741, 3.304], [3.018, 9.082, 4.682], [10.342, 7.378, 5.279]], "O": [[7.146, 9.209, 2.926], [3.303, 7.175, 4.838], [8.22, 6.386, 9.647], [5.29, 0.043, 5.873], [7.583, 2.37, 0.096], [7.277, 10.756, 10.216], [6.454, 5.009, 10.839], [10.96, 7.461, 9.203], [4.916, 6.861, 9.009], [7.096, 5.613, 7.265], [5.155, 10.029, 8.701], [0.815, 7.575, 6.248], [7.951, 5.358, 2.182], [7.89, 3.498, 8.888], [7.374, 6.721, 4.547], [0.422, 2.801, 3.968], [1.383, 1.161, 10.079], [2.743, 6.841, 1.946], [3.103, 5.978, 7.196], [2.566, 5.605, 10.314], [9.001, 0.984, 5.41], [10.312, 10.105, 10.001], [7.433, 9.423, 5.569], [9.475, 3.199, 6.772], [0.762, 1.59, 7.013], [1.597, 8.871, 3.642], [3.625, 0.009, 10.419], [8.855, 2.439, 2.782], [5.026, 4.854, 4.192], [4.572, 9.487, 3.791], [1.446, 9.624, 10.996], [3.294, 2.006, 3.171], [7.951, 7.794, 0.884], [5.436, 1.041, 1.098], [10.933, 3.488, 9.212], [9.367, 1.298, 8.867], [1.346, 0.596, 1.794], [6.627, 0.729, 3.529], [2.657, 3.413, 8.613], [0.935, 4.628, 6.614], [9.382, 4.468, 0.052], [6.125, 3.193, 2.431], [11.11, 5.952, 4.42], [3.228, 9.478, 6.571], [9.125, 7.183, 6.65], [0.71, 4.599, 1.558], [11.071, 0.321, 3.966], [2.332, 0.222, 4.975], [2.293, 4.977, 4.147], [10.231, 1.551, 0.255], [6.259, 2.556, 6.85], [7.355, 0.193, 7.667], [5.579, 7.951, 6.662], [5.52, 6.667, 2.547], [5.179, 4.251, 8.841], [5.389, 1.618, 9.426], [1.115, 10.163, 7.947], [3.678, 4.507, 1.877], [8.14, 0.003, 1.45], [3.649, 2.729, 0.082], [2.688, 8.186, 8.899], [9.899, 8.971, 4.424], [10.433, 9.8, 1.632], [8.174, 8.792, 8.47], [9.833, 10.511, 7.229], [7.668, 4.063, 4.966], [5.362, 9.214, 0.59], [3.493, 0.998, 7.775]], "Ta": [[5.464, 10.814, 10.816], [1.008, 8.899, 9.349], [0.318, 0.085, 0.361], [8.711, 10.503, 8.979], [6.848, 5.192, 3.645], [6.162, 10.257, 4.338], [7.433, 1.638, 1.914], [9.466, 2.924, 10.203], [1.76, 6.042, 5.746], [4.373, 8.516, 7.94], [3.583, 5.231, 8.836], [7.71, 3.804, 6.853], [2.12, 0.142, 6.809], [3.112, 1.699, 9.736], [3.796, 6.084, 3.301], [4.365, 2.74, 1.902], [5.707, 0.871, 7.497]]}}, "run_times": ["melt and quench on the learned potential PET-MAD-S 1.6 (with VASP's single points, to correct its pressure), 6 runs (102 atoms): 1,919 to 5,560 s each on 16 vCPUs (AMD EPYC, Intel Xeon).", "r²SCAN+rVV10 relaxation in VASP, 6 runs (102 atoms): 874 to 6,448 s each on 16 vCPUs (AMD EPYC).", "r²SCAN response to a field in VASP, 4 runs (102 atoms): 1,883 to 3,281 s each on 16 vCPUs (AMD EPYC, Intel Xeon).", "r²SCAN+rVV10 force constants in VASP, 4 runs (102 atoms): 1,304 to 1,575 s each on 16 vCPUs (AMD EPYC).", "r²SCAN+rVV10 elastic constants in VASP, 6 runs (102 atoms): 1,629 to 7,271 s each on 16 vCPUs (AMD EPYC, Intel Xeon).", "HSE06 levels in VASP, 4 runs (102 atoms): 290 to 592 s each on 16 vCPUs (AMD EPYC, Intel Xeon).", "r²SCAN optical spectrum in VASP, 4 runs (102 atoms): 1,300 to 3,139 s each on 16 vCPUs (AMD EPYC)."]}